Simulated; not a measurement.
{"formula": "CaAl4O7", "space_group": "C2/c", "property": "point defect", "of": {"defect": "Ca on Al's site", "site": ["Al", "8f", 0.1204, 0.4405, 0.7442]}, "method": {"name": "r²SCAN supercell at one k-point, searched from several starting structures in PBEsol, corrected for its size, and set against HSE06's band edges", "program": "VASP 6.6.1, with our DFT code for the band edges and the permittivity, and pydefect 0.10.1 for the correction", "known_error": "This sort of defect wasn't checked systematically, but donors' levels deeper than 0.1 eV were 0.4 eV from measured ones on average, and anion vacancies' 0.6 eV; formation energies were 0.5 eV off for Schottky and Frenkel pairs, nearly all in halides, and a like calculation of neutral oxygen vacancies was 0.8 eV off."}, "notes": ["Only the nearest neighbours are listed, so longer bonds may be left out.", "The remaining notes are on the crystal's structure and ground state.", "The gap in r²SCAN is typically 20 to 30% too narrow, by our tests."], "caution": "Some of these results are doubtful; see the notes after them.", "values": {"stable_charges": null, "transition_levels": null, "formation_energy_with_fermi_level_at_valence_band_top_eV": null, "formation_energy_with_fermi_level_in_mid_gap_eV": null}, "structure": {"cell": {"a": 12.855, "b": 8.876, "c": 5.449, "beta": 106.51}, "sites": [["Ca", "4e", 0, 0.1937, 0.25], ["Al", "8f", 0.1204, 0.4405, 0.7442], ["Al", "8f", 0.1632, 0.0861, 0.8038], ["O", "4e", 0, 0.4681, 0.25], ["O", "8f", 0.1152, 0.0532, 0.0689], ["O", "8f", 0.1185, 0.2549, 0.6489], ["O", "8f", 0.1929, 0.4436, 0.0808]], "relaxed_in": "r²SCAN", "starting_structure": "a measured one from the Crystallography Open Database"}, "ground_state": {"method": "r²SCAN", "program": "our DFT code", "energy_above_hull_meV_per_atom": 3, "magnetic_order": "none"}, "notes_on_the_results": {"notes": ["Charges from +1 to −1 were calculated, in a supercell of 96 atoms whose images lie 10.4 Å apart. There, at one mean-value k-point, away from Γ, VASP relaxed eight defect structures with PBEsol, and then, with r²SCAN, the best at each charge that the defect held. A relaxation stops, often at its first step in the second functional, once it is predicted to gain under 4 meV more in the first or 8 meV in the second, and that gain is counted. One that runs out of steps may have up to 50 meV left. The size correction (after Kumagai and Oba) uses a static permittivity of 6.2 to 13.5 by axis. Of two sites it is on the one that is lowest at a charge of −1, by 0.65 eV in PBEsol. Its other charges were started only there, and on another site its levels may differ.", "The band edges are HSE06's, by our DFT code, 5.8 eV apart. Aligned by the mean electrostatic potential, HSE06's valence-band top lies 0.83 eV below r²SCAN's, and its conduction-band bottom 0.22 eV above r²SCAN's, whose gap is 4.78 eV with the supercell's settings. Unless it is said below, a deep level stays put while those edges move, so its depth changes by that edge's shift.", "The defect's levels aren't settled, since at a charge of +1 the whole cell rearranged. Started from the same rearrangement, the perfect supercell gains nothing that matters in PBEsol, so the rearrangement is the defect's own, and reaches too far for this cell.", "The study goes on without counting those runs of the defect, so none of the numbers below is settled. As the Fermi level rises through the gap, the defect's charge goes from 0 to −1. (0/−1) lies 1.78 eV above the valence-band top and 4.05 eV below the conduction-band bottom: its hole traps itself on a single O (one with 2 Al and 2 Ca neighbours). That comes from the closed shell's own orbital, counted from the band edge, which avoids the self-interaction that spreads such a carrier. This level moves with that edge, so HSE06's shift is no part of its depth. A missing state could only deepen the acceptor level.", "At a charge of −1, it has 4 O at 2.11 to 2.24 Å, where Al had 4 O at 1.73 to 1.81 Å. At a charge of 0 the defect has the trapped hole. 73% of its orbital is on one O, with 17% on another O nearby. The first O's 2 bonds to Al, of 1.73 to 2.02 Å, lengthen by between 0.04 and 0.76 Å, and its 2 bonds to Ca, of 2.21 to 2.28 Å, lengthen by 0.07 Å. The O moves 0.52 Å relative to those neighbours.", "Formation energy, not settled: 1.49 eV with the Fermi level in mid-gap (2.62 eV at the valence-band top and −1.42 eV at the conduction-band bottom), under the conditions of growth that favour the defect most, with chemical potentials, counted from the elements at 0 K, of −5.65 eV for Ca and −6.62 eV for Al, in equilibrium with O₂ gas at 1000 K and 1 bar and solid CaAl₂O₄ from the Materials Project. Under the conditions that favour it least, it costs 2.21 eV more. Where the energy is below zero, the defect would form until it had moved the Fermi level. These energies put the crystal 3 meV per atom above its competing phases of other formulas, which is within the functional's error, so it is taken as level with them, which narrows the chemical potentials' range or fixes them.", "At a charge of 0 the defect can capture an electron from the conduction-band bottom, which frees 4.05 eV. Its luminescence isn't settled, since its levels aren't, so these numbers are only for information. The atoms then move, by 3.9 amu^½ Å in mass-weighted distance, and give 1.71 eV to phonons, so the emission peaks at 2.33 eV. Of that relaxation, 0.43 eV is the correction for the cell's size, mostly for the ions' polarisation beyond it. The motion and its forces are only those within the cell. By the forces that set off that motion, the phonons' mean energy is 61 meV, and so the Huang–Rhys factor is 28. That makes the band 0.76 eV wide at half its height in the cold, and 0.84 eV at 300 K. The two states' parabolas cross 0.80 eV up, which is the classical barrier to capture without light. Any error in HSE06's gap passes into these energies.", "At a charge of +1 at least one starting structure didn't settle, or rearranged the whole cell, and is left out.", "These further numbers aren't settled. A state at a charge of +1 isn't counted, since this method can't put a further, loosely held hole on the same footing as the trapped first one. A state at a charge of +1 isn't counted, since the whole cell rearranged. If they are counted, then by r²SCAN's own states, at +1, 0 and −1, without the trapped one, (+1/0) lies 0.08 eV above the valence-band top, and the uncounted state at a charge of +1 misses being stable by 0.09 eV."]}, "run_times": {"this_property": ["Our DFT code, r²SCAN single point (24 atoms, 36 k-points): 13 s on 4 vCPUs (AMD EPYC).", "Our DFT code, HSE06 single point (24 atoms, 30 k-points): 58 s on 16 vCPUs (AMD EPYC).", "Our DFT code, r²SCAN single point with band energies (24 atoms, 60 k-points, bands at 4 k-points): 16 s on 4 vCPUs (AMD EPYC).", "Our DFT code, r²SCAN DFPT Γ-point phonons, permittivity and Born charges with their ground state (24 atoms, 36 k-points, further k-points of its own for the field's response): 36 s on 16 vCPUs (AMD EPYC).", "pydefect, finite-size charge corrections, 16 runs: 2 to 4 s each on 4 vCPUs, summing to 44 s.", "Its runs, timed or not, include those on the perfect crystal, and any on an element, but not those behind its hull of competing phases."]}}